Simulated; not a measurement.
{"formula": "Ca2Zn15Ga2", "space_group": "R-3m", "property": "dilute substitutional solute", "of": {"solute": "Mo"}, "method": {"name": "r²SCAN supercell, relaxed in a fixed cell and corrected for its strain", "program": "dft", "known_error": "In pure non-magnetic metals, plain r²SCAN missed 22 measured heats of solution by 0.13 eV on average and up to 0.5, 32 changes of volume by 0.6 Å³ and up to 3.8, with transition metals' the worst, and 18 bindings with a vacancy by 0.07 eV and up to 0.2, and all three heats at saturation were 0.3 to 0.7 eV too high; no compound was checked."}, "notes": ["One atom of Mo took the place of one of Ga or Zn or Ca in a supercell of 76 atoms that repeats every 11.3 Å, and the atoms were relaxed in the fixed cell. Each of five unlike sites was calculated.", "An element's sites are numbered in the order in which the structure lists them."], "values": {"replaces": "Ga", "heat_of_solution_from_its_element_eV": 1.08, "chemical_potential_of_the_replaced_atom_for_that_heat_from_its_element_eV": -0.25, "heat_of_solution_at_saturation_eV": 1.25, "change_of_volume_Å3_per_solute_atom": 0.8}, "structure": {"cell": {"a": 9.006, "c": 12.978}, "sites": [["Ca", "6c", 0, 0, 0.3365], ["Zn", "9d", 0.5, 0, 0.5], ["Zn", "18f", 0.3039, 0, 0], ["Zn", "18h", 0.1626, 0.8374, 0.4902], ["Ga", "6c", 0, 0, 0.0983]], "relaxed_in": "r²SCAN", "starting_structure": "a calculated one from the Alexandria database"}, "ground_state": {"method": "r²SCAN", "program": "dft", "energy_above_hull_meV_per_atom": 38, "magnetic_order": "none"}, "notes_on_the_results": {"notes": ["Its heat of solution on Ga is 1.08 eV, counted from bcc Mo (space group Im-3m). By these energies the host lies above a mixture of other phases, and so can't grow in equilibrium. The conditions that those would set stand in for its growth, with a chemical potential, counted from the element at 0 K, of −0.25 eV for Ga. The heat would be 1.10 eV on Zn1, 1.59 eV on Zn2, 1.75 eV on Zn3 and 2.29 eV on Ca. At saturation the heat on Ga is 1.25 eV, with chemical potentials, counted from the elements at 0 K, of −0.17 eV for Mo and −0.25 eV for Ga, in equilibrium with solid Ca₄Zn₅₁ from the Materials Project, solid CaZnGa₃ from Alexandria, solid CaZn₂Ga₂ from Alexandria and solid Mo₃Ga from the Materials Project. That heat depends on how stable solid CaZnGa₃ and solid CaZn₂Ga₂ really are, for which only a predicted structure was used. The higher the heat at saturation, the less dissolves. The host lies 38 meV per atom above its competing phases of other formulas, and is taken as level with them for the chemical potentials, which is a convention: setting them by the host and some of those phases could move a heat by many times that much.", "With the Mo on Ga, relaxing moves the nearest atoms: 1 Ga by 0.08 Å outwards; 12 Zn by 0.07 Å inwards on average. The Mo ends 0.12 Å off the site, and as nearest neighbours has 1 Ga at 2.51 Å and 12 Zn at 2.74 to 2.89 Å. By the cell's stress and the host's bulk modulus, each atom of Mo would swell the crystal by 0.8 Å³, or 5% of a mean atom's volume. The Mo has next to no moment.", "On Zn1 the Mo would change the volume by +7.1 Å³, has next to no moment, and has 8 Zn at 2.61 Å and 2 Ga at 2.69 Å. On Zn2 it would change the volume by +6.1 Å³, has a moment of 0.82 μB, and has 8 Zn at 2.61 to 2.74 Å and 2 Ga at 2.77 Å. On Zn3 it would change the volume by +7.6 Å³, has a moment of 0.99 μB, and has 8 Zn at 2.59 to 2.69 Å and 1 Ga at 2.69 Å. On Ca it would change the volume by −12.0 Å³, ends 0.59 Å off the site, has a moment of 0.96 μB, and has 1 Ga at 2.56 Å and 9 Zn at 2.93 to 3.06 Å.", "No site between the atoms was calculated. Each cell was relaxed again after the Mo had been pushed 0.3 Å off its place, so that no symmetry could hold it. That gained no more than 0.02 eV. A lower form may still have been missed. Zero-point motion and the entropy of vibrations are left out."]}, "run_times": {"this_property": ["Choice of a supercell: 2 s on 16 vCPUs (Intel Xeon).", "r²SCAN single point, 13 runs: from 16 s (19 atoms, 500 k-points) to 17 min (76 atoms, 5×5×5 k-mesh, spin-polarised) on 16 vCPUs, summing to 58 min.", "r²SCAN relaxation in a fixed cell, 18 runs (76 atoms, 3×3×3 k-mesh): from 29 s (5 steps) to 11 min (spin-polarised, 6 steps) on 16 vCPUs, summing to 72 min.", "Together these used 35 vCPU-hours.", "Its runs, timed or not, include those on the perfect crystal, but not any shared ones behind its elements' energies and its competing phases."]}}